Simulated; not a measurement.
{"formula": "CrAs", "space_group": "P6_3/mmc", "property": "the elastic constants, and the bulk, shear and Young's moduli, in a hybrid", "method": {"name": "small strains in a hybrid, starting from the crystal as relaxed in r²SCANh", "program": "dft", "run_in": "r²SCANh", "in_general": "The crystal is strained slightly along each independent direction, in the hybrid that relaxed it and its own magnetic order. Each cell's atoms are relaxed on a coarse k-mesh, and r²SCAN's change of stress on a fine one corrects for that, except in a magnetic or correlated insulator, or where a strain nearly closes r²SCAN's gap. The moduli are Hill's means at 0 K. The DFT code relaxes the crystal and each strained cell's atoms, and gives the stresses. Our own scripts combine them and fit the constants.", "caveats": ["Those differ slightly, which adds to the error of any difference between the runs, and can by itself fail a check."]}, "caution": "Some of these results are doubtful; see the notes after them.", "structure": {"cell": {"a": 3.759, "c": 5.53}, "sites": [["Cr", "2a", 0, 0, 0], ["As", "2c", "1/3", "2/3", 0.25]], "relaxed_in": "r²SCANh", "starting_structure": "a measured one from the Crystallography Open Database"}, "values": {"bulk_modulus_in_GPa": 103, "shear_modulus_in_GPa": 67, "Young's_modulus_in_GPa": 166}, "notes_on_the_results": {"notes": ["The DFT code strained the relaxed crystal in r²SCANh. Its largest moment is 3.02 μB. Its stresses are corrected for a coarse k-mesh by runs of r²SCAN. r²SCAN has next to no gap there, so a second coarse mesh checks that correction. With unscreened exchange a metal's shear constants may be further off. HSE06 is poor for d metals. In a magnetic alloy or element, r²SCANh has several states of the d orbitals, and one of lower symmetry may lie below this one. In our tests in HSE06 one did in four of eight such metals, by 0.04 to 0.21 eV per atom.", "Elastic constants in GPa (atoms relaxed under strains of about 2%, x along a and y in the plane of a and b, averaged over magnetic domains): C₁₁ = 184, C₁₂ = 70.5, C₁₃ = 70.2, C₃₃ = 146, C₄₄ = 98.8.", "A polycrystal, by Hill's mean: bulk modulus 103 GPa, shear modulus 67.4 GPa, Young's modulus 166 GPa, Poisson's ratio 0.23.", "With 108 k-points on the coarse mesh in place of 72, the bulk and shear moduli are 103 and 68.1 GPa, and single strains' stiffnesses move by up to 3%.", "Held at r²SCANh's lattice and not its own, and with its atoms relaxed, r²SCAN gives a bulk modulus of 97.6 GPa and a shear modulus of 64.9 GPa."], "on_the_method": {"caveats": ["The DFT code strained the relaxed crystal in r²SCANh. Its largest moment is 3.02 μB. Its stresses are corrected for a coarse k-mesh by runs of r²SCAN.", "With 108 k-points on the coarse mesh in place of 72, the bulk and shear moduli are 103 and 68.1 GPa, and single strains' stiffnesses move by up to 3%.", "r²SCAN has next to no gap there, so a second coarse mesh checks that correction. With unscreened exchange a metal's shear constants may be further off. HSE06 is poor for d metals. In a magnetic alloy or element, r²SCANh has several states of the d orbitals, and one of lower symmetry may lie below this one. In our tests in HSE06 one did in four of eight such metals, by 0.04 to 0.21 eV per atom."]}}, "run_times": {"this_calculation": ["r²SCAN relaxation in a fixed cell for the elastic constants, 7 runs (8 atoms, 2,376 k-points, spin-polarised): from 3.1 min (2 steps) to 13 min (7 steps) on 16 vCPUs, summing to 57 min.", "r²SCANh relaxation in a fixed cell for the elastic constants, 7 runs (8 atoms, 72 k-points, spin-polarised): from 2.7 min (2 steps) to 14 min (4 steps) on 16 vCPUs, summing to 65 min.", "r²SCAN single point for the elastic constants, 13 runs (8 atoms, spin-polarised): from 13 s (72 k-points) to 19 s (108 k-points) on 4 vCPUs (AMD EPYC), summing to 3.5 min.", "r²SCAN single point for the elastic constants, 7 runs (8 atoms, 2,376 k-points, spin-polarised): 90 s to 4.0 min each on 16 vCPUs, summing to 20 min.", "r²SCANh single point for the elastic constants, 6 runs (8 atoms, 108 k-points, spin-polarised): 1.8 to 7.4 min each on 16 vCPUs, summing to 24 min.", "Together these used 44 vCPU-hours."]}}